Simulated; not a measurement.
{"formula": "KLiRuF6", "space_group": "P312", "property": "electric field gradients and quadrupole couplings", "method": {"name": "r²SCAN", "program": "dft", "known_error": "In our tests on 74 crystals, none a known magnet or with a U, 83 quadrupole couplings lay typically 10% from the measured ones, but small ones can be far off, and in four salts with nearly degenerate d orbitals Fe's Mössbauer splittings were mostly 1.6 to 3 times too large."}, "notes": ["The gradients are for atoms at rest. Vzz is the tensor's principal value of largest size. A coupling is the size of eQVzz/h, for the isotope's tabulated quadrupole moment Q (Stone, IAEA, INDC(NDS)-0833, 2021).", "The gradients are those of the magnetic state, whose order, uneven filling of the orbitals or slight distortion can give a site a gradient or an asymmetry that the structure's symmetry forbids. Where it makes a site's atoms differ, the largest is given. An NQR line leaves out the hyperfine field of that order, which would split it.", "The remaining notes are on the crystal's structure and ground state.", "r²SCAN can choose the wrong magnetic order, or give one to a crystal that really has none."], "caution": "The crystal's structure or ground state is in some doubt; see the notes after the results.", "structure": {"cell": {"a": 5.243, "c": 5.748}, "sites": [["K", "1a", 0, 0, 0], ["Li", "1d", "1/3", "2/3", 0.5], ["Ru", "1f", "2/3", "1/3", 0.5], ["F", "6l", 0.373, 0.014, 0.6844]], "relaxed_in": "r²SCAN", "starting_structure": "a calculated one from the Alexandria database"}, "values": {"sites": {"K": {"Vzz_1e21_V_per_m2": -2.03, "asymmetry": 0.0, "isotope": "39K", "quadrupole_coupling_size_MHz": 2.95, "highest_NQR_line_MHz": 1.48}, "Li": {"Vzz_1e21_V_per_m2": 0.0}, "Ru": {"Vzz_1e21_V_per_m2": -25.3, "asymmetry": 0.0, "isotope": "101Ru", "quadrupole_coupling_size_MHz": 281, "highest_NQR_line_MHz": 84.4}, "F": {"Vzz_1e21_V_per_m2": 13.0, "asymmetry": 0.28}}}, "ground_state": {"method": "r²SCAN", "program": "dft", "energy_above_hull_meV_per_atom": 20, "magnetic_order": "ferromagnetic", "kind_of_order_is_decided_in_this_method": false}, "notes_on_the_results": {"notes": ["At Li, Vzz is under 0.005 in size, and is counted as zero.", "The remaining notes are on the crystal's structure and ground state.", "The magnetic order is undecided, since the lowest states are too close to rank with confidence.", "Without a U, the gap in r²SCAN of a compound with moments on an open d shell can be several times too narrow.", "The ground state leaves out spin–orbit coupling, which is strong on Ru, and can change or remove the moments, and with them the order and any gap."]}, "run_times": {"this_property": ["r²SCAN single point with electric field gradients (9 atoms, 392 k-points, spin-polarised): 71 s on 4 vCPUs (Intel Xeon)."]}}